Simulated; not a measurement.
{"formula": "KScPuBr6", "space_group": "P-31c", "property": "magnetic ground state among collinear orders", "method": {"name": "r²SCAN+rVV10", "program": "dft", "known_error": "On compounds of Ce, Yb and the actinides in our tests, it told rightly whether a magnet has a net moment or is an antiferromagnet in 29 of 41, and gave moments to 30 of 43 that have no magnetic order."}, "notes": ["The moments are spins alone, and a site's is that within a sphere whose radius is about 0.4 of its atom's shortest bond.", "The values with spin–orbit coupling rest on a further run, with no atom moved and the spins started along c. All the others leave it out. A small change in an actinide's spin doesn't show that the coupling matters little.", "A partly filled 5f shell has several states in r²SCAN, and a calculation can end in one that is up to 0.1 eV per atom above the lowest, with another gap and another ranking of the magnetic orders.", "The moments on plutonium are the spins alone, without the orbital moment, which opposes the spin and is usually as large or larger. The real moments on plutonium, and their order, may be quite different, or they may vanish. With five 5f electrons plutonium's real moment is about 1 μB at most, and with six it is zero, so a larger spin here doesn't mean a larger real moment.", "r²SCAN puts the filled 5f levels of plutonium too high and the empty ones too low, so the real gap may be much wider than r²SCAN's, as it was by 1.5 to 2 eV in our tests of three dioxides.", "With spin–orbit coupling a gap in r²SCAN+rVV10 is usually too narrow, so it needn't be nearer the real one than the gap without."], "caution": "Some of these results are doubtful; see the notes after them.", "structure": {"cell": {"a": 7.314, "c": 13.452}, "sites": [["K", "2b", 0, 0, 0], ["Sc", "2c", "1/3", "2/3", 0.25], ["Pu", "2d", "2/3", "1/3", 0.25], ["Br", "12i", 0.0289, 0.3787, 0.1328]], "relaxed_in": "r²SCAN+rVV10", "starting_structure": "a calculated one from the Alexandria database"}, "values": {"magnetic_order": "ferromagnetic", "kind_of_order_is_decided_in_this_method": false, "net_moment_μB_per_formula_unit": 6.0, "magnetisation_T": 0.22, "site_moments_μB": {"Sc": 0.22, "Pu": 5.34}, "with_spin_orbit": {"sizes_of_spin_moments_μB": {"Sc": 0.28, "Pu": 5.13}, "net_spin_moment_μB_per_formula_unit": 5.86}, "without_it_on_the_same_k_points": {"sizes_of_spin_moments_μB": {"Sc": 0.22, "Pu": 5.34}, "net_spin_moment_μB_per_formula_unit": 6.0}, "list_of_orders": [{"order": "parallel spins", "energy_meV_per_magnetic_atom": 0}, {"order": "spins opposed in none of the Pu–Pu pairs at 7.31 Å and half at 7.94 Å", "energy_meV_per_magnetic_atom": 0.2}, {"order": "spins opposed in none of the Pu–Pu pairs at 7.31 Å and all at 7.94 Å", "energy_meV_per_magnetic_atom": 0.4}, {"order": "spins opposed in 2/3 of the Pu–Pu pairs at 7.31 Å and 1/3 at 7.94 Å", "energy_meV_per_magnetic_atom": 4.9}]}, "ground_state": {"method": "r²SCAN+rVV10", "program": "dft", "energy_above_hull_meV_per_atom": 25}, "notes_on_the_results": {"notes": ["By their coarse meshes of k-points, the list's energies can be several meV off.", "The magnetic order is undecided, since the lowest states are too close to rank with confidence. One of them has opposed spins and no net moment, and the values are for another.", "This is the lowest state found from 11 collinear starts. The list's distances and energies, per Pu, are from rougher runs with fewer k-points, on the structure relaxed from parallel spins. The list leaves out further states, from +4.9 up."]}}